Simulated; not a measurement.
{"formula": "Nb4GaC2Sb", "space_group": "P-6m2", "property": "optical response and colour of a metal", "method": {"name": "r²SCAN", "program": "dft", "known_error": "In our tests on 21 metals, its reflectance near 633 nm missed the measured one by 4 percentage points in the median, but by 19 to 28 in copper, TiN and AuAl₂, and in an earlier test by 38 in VN."}, "notes": ["The spectrum is that of independent particles, without local fields or spin–orbit coupling. The free electrons' damping isn't calculated, but taken as 0.1 eV. The transitions between bands are smeared by 0.1 eV, and their lifetimes, which would smooth peaks and dips, are left out.", "A reflectance is a flat surface's at normal incidence, and the colour is that of its mirror reflection in daylight. They and ε are means over polarisations. The film is free-standing and has that mean ε, and the sunlight is AM1.5G. The sphere is far smaller than the wavelength, and a value for a range is a mean over photon energy.", "The lowest plasmon is taken as the first energy at which ε₁ rises through zero with an ε₂ under 2, or under 5 if that zero is sharp. The strongest peak of energy loss can lie far higher. Over 8 eV ε₁ often grazes zero, so the plasmon can be many eV wide, and another zero could have counted. Its energy hasn't been tested against measurement."], "values": {"unscreened_plasma_energy_of_free_electrons_eV": 4.23, "least_unscreened_plasma_energy_over_polarisations_eV": 2.54, "polarisation_of_plasmon_and_onset": "across c", "lowest_plasmon_eV": 20.46, "interband_onset_eV": null, "reflectance_percent": {"450 nm": 53, "550 nm": 53, "633 nm": 53, "650 nm": 52}, "permittivity_at_633_nm": {"ε1": 0.79, "ε2": 24}, "interband_ε2": {"0.5 eV": 43, "0.75 eV": 41, "1 eV": 47, "1.25 eV": 33, "1.5 eV": 28, "2 eV": 23, "3 eV": 16, "5 eV": 11}, "colour_CIELAB": {"L*": 78, "a*": 1, "b*": 0, "C*": 1}, "sunlight_absorbed_by_an_opaque_piece_percent": 42, "daylight_through_a_10_nm_film_percent": 22, "width_of_hyperbolic_range_eV": 0.0, "absorption_of_a_small_sphere_in_water_um2_per_um3": {"400 to 700 nm": 12, "700 to 1350 nm": 4.9}, "mean_interband_ε2_from_800_to_2500_nm": 39}, "structure": {"cell": {"a": 3.258, "c": 13.213}, "sites": [["Nb", "2g", 0, 0, 0.3336], ["Nb", "2h", "1/3", "2/3", 0.1589], ["Ga", "1a", 0, 0, 0], ["C", "2i", "2/3", "1/3", 0.246], ["Sb", "1d", "1/3", "2/3", 0.5]], "relaxed_in": "r²SCAN", "starting_structure": "a calculated one from the Open Quantum Materials Database"}, "ground_state": {"method": "r²SCAN", "program": "dft", "energy_above_hull_meV_per_atom": 53, "magnetic_order": "none"}, "notes_on_the_results": {"notes": ["The free electrons' plasma energy is 4.23 eV (4.9 across c and 2.5 along c). The plasmon is given for light polarised across c, where the crystal conducts best. That polarisation's ε₁ first rises through zero at 0.75 eV, but with an ε₂ of 36 that is too damped to count as a plasmon. The lowest zero that is sharp, or has little loss, is the plasmon at 20.46 eV.", "Up to 8 eV, the mean ε₂ of the transitions between bands has a local peak of 52 at 0.9 eV. For light polarised across c, the ε₂ of the transitions between bands is already over 1 at 0.3 eV, the lowest energy that is looked at, so no onset is given. A clear window, in which it stays under 1 just above the plasmon, is looked for only where the plasmon lies under 5 eV.", "At 633 nm, by axis, ε is 5.3 + 16i across c and −8.1 + 40i along c. Depending on the polarisation, it reflects 45% across c and 68% along c, a contrast of 22 points by the unrounded values.", "The absorption of a small sphere of it in water has no strong, clear peak between 0.5 and 5 eV, but rises to 40 μm² per μm³ by 5 eV. The sphere's plasmon needs ε₁ near −3.5 and a small ε₂.", "From 4.67 eV to 6.26 eV, ε₁ is negative for one polarisation and positive for another, and that is the widest of several such stretches. But to count as hyperbolic it has to be larger in size than ε₂ in both, and no such range is 0.05 eV wide. Within that stretch it comes nearest at 5.30 eV, where ε is −2.0 + 11i across c and 2.4 + 13i along c."]}, "run_times": {"this_property": ["r²SCAN single point with independent-particle optics (8 atoms, 676 k-points, 103 bands, k·p interpolation between the k-points): 78 s on 4 vCPUs (AMD EPYC)."]}}